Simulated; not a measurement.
{"formula": "Sb2Te2S", "space_group": "R-3m", "property": "refractive index and optical absorption", "method": {"name": "r²SCAN+rVV10 by independent particles, moved to HSE06's gap, without excitons, local fields, phonons or spin–orbit coupling", "program": "dft", "known_error": "In our test on PbTe, whose gap spin–orbit coupling nearly closes, this method falsely made it a solar cell of 28% efficiency."}, "notes": ["Local fields would lower the index and the absorption most for light polarised perpendicular to its layers. In our tests on four layered semiconductors, that index less the one within the layers was 0.2 to 0.6 too high, so a large birefringence may be half the real one, and a small one many times too small or of the wrong sign. If p, d or f levels of Sb and Te form a band edge, spin–orbit coupling mixes them, which can shrink the spread between polarisations.", "The remaining notes are on the crystal's structure and ground state.", "Without spin–orbit coupling, a narrow gap in r²SCAN+rVV10 of a compound of Sb, Te, Hg or Tl can be too wide as well as too narrow.", "With spin–orbit coupling a gap in r²SCAN+rVV10 is usually too narrow, so it needn't be nearer the real one than the gap without."], "caution": "Some of these results are doubtful; see the notes after them.", "values": {"refractive_index_at_long_wavelengths": 5.01, "electronic_permittivity": 25.1, "refractive_index_at_589_nm": 5.72, "refractive_index_at_589_nm_by_polarisation": {"across c": 5.8, "along c": 5.93}, "birefringence_at_long_wavelengths": 0.608, "birefringence_at_589_nm": 0.126, "abbe_number": null, "onset_of_direct_absorption_at_1_per_μm_eV": 0.84, "onset_above_band_gap_eV": 0.38, "onset_of_direct_absorption_at_10_per_μm_eV": 1.27, "direct_absorption_at_589_nm_per_μm": 69, "efficiency_of_an_ideal_solar_cell_0.5_μm_thick_by_direct_absorption_percent": 10.7}, "structure": {"cell": {"a": 4.156, "c": 30.057}, "sites": [["Sb", "6c", 0, 0, 0.3887], ["Te", "6c", 0, 0, 0.22], ["S", "3a", 0, 0, 0]], "relaxed_in": "r²SCAN+rVV10", "starting_structure": "a calculated one from the Alexandria database"}, "ground_state": {"method": "r²SCAN+rVV10", "program": "dft", "energy_above_hull_meV_per_atom": 2, "magnetic_order": "none"}, "notes_on_the_results": {"notes": ["Spin–orbit coupling takes much of HSE06's gap, so this spectrum, which lacks it, may be far from the real one.", "Every transition is moved up by 0.18 eV, which makes the least direct gap 0.46 eV, as in HSE06. That is also its band gap.", "The transition across r²SCAN+rVV10's least direct gap, at Γ, is allowed: its Kane energy 2|p|²/m is 1.1 eV, as a mean over polarisations (0.00 across c and 3.3 along c).", "Direct absorption that is under 1 per μm, but can still matter in a thick piece, begins at the least direct gap of 0.46 eV.", "Some polarisation reaches 1 per μm at 0.73 eV, and at 0.85 eV all of them do, a spread of 0.13 eV. By axis, it is first reached at 0.85 eV across c and 0.73 eV along c.", "Up to 7 eV, the mean ε₂, smoothed, has a peak of 42 at 2.6 eV.", "Light of 589 nm lies above the direct gap, so the index there is the real part of a complex one, which we haven't tested and which can change fast with the wavelength. The mean index doesn't rise from 656 nm to 486, where it is 6.37 and 5.20, so it has no Abbe number.", "Sunlight (AM1.5G) offers 66.8 mA/cm² above the band gap of 0.46 eV, of which a film 500 nm thick on a mirror, with no reflection at its front, absorbs 57.4. With only the radiative loss of a perfect absorber with that gap, a film's efficiency would be 10.7%.", "Spin–orbit coupling, which is left out, narrows the least direct gap by 0.31 eV, and may move the onsets by as much. A solar cell's efficiency could be far from this one.", "Spin–orbit coupling may invert these bands, which would make this spectrum's edge false.", "The onsets share the error of HSE06's gap. In our tests on 27 semiconductors to which it gave under 1 eV, HSE06 missed the measured gap by 0.2 eV on average."]}, "run_times": {"this_property": ["HSE06 single point with band energies, 2 runs (5 atoms, 100 k-points): 35 s (bands at 3 k-points) and 36 s (bands at 4 k-points) on 16 vCPUs (AMD EPYC).", "r²SCAN+rVV10 single point with independent-particle optics, 2 runs (5 atoms, 338 k-points): 12 s (1 k-point for the optics, 8 empty bands) and 8.8 min (27 empty bands) on 4 vCPUs (AMD EPYC).", "Together these used 55 vCPU-minutes."]}}